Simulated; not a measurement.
{"formula": "Sc8AlC4", "space_group": "I4/m", "property": "magnetic moments under pressure", "method": {"name": "r²SCAN, from cells of slightly less and more volume with the shape and atoms relaxed, at 0 K", "program": "dft", "known_error": "In our tests of r²SCAN on three strongly magnetic metals, the net moment's fall with pressure was within 12% of the measured one in two of them, but three times too small in YFe₂, and in 29 crystals whose d ln m/d ln V was 1 or more, another meta-GGA found no magnetic order in half, and typically differed by a factor of two in the rest."}, "caution": "Some of these results are doubtful; see the notes after them.", "structure": {"cell": {"a": 11.483, "c": 3.39}, "sites": [["Sc", "8h", 0.0436, 0.3403, 0], ["Sc", "8h", 0.3118, 0.3513, 0], ["Al", "2a", 0, 0, 0], ["C", "8h", 0.1534, 0.675, 0]], "relaxed_in": "r²SCAN", "starting_structure": "a calculated one from the Alexandria database"}, "values": {"log_moment_slope_with_log_volume": 3.31, "hydrostatic_bulk_modulus_GPa": 90.8}, "ground_state": {"method": "r²SCAN", "program": "dft", "energy_above_hull_meV_per_atom": 97, "magnetic_order": "ferromagnetic"}, "notes_on_the_results": {"notes": ["With 2% less and more volume (steps of 0.02 in ln V), and the shape and atoms relaxed, in the same magnetic order, the pressure changes by +1.89 and −1.74 GPa, which is a bulk modulus of 90.8 GPa. Each 1% of volume changes a by 0.39% and c by 0.23%.", "The integral of the spin density's size, which is 0.17 μB per atom, changes by −6.74% when squeezed and by +6.51% when stretched, so d ln m/d ln V is 3.31. The net moment changes by −0.120 and +0.115 μB per formula unit.", "Its elastic constants didn't settle whether the structure is mechanically stable, and these results are for it with its symmetry kept.", "The remaining notes are on the crystal's structure and ground state.", "DFT often gives a metal weak moments that the real one lacks, so this one's may not be real."]}, "run_times": {"this_property": ["r²SCAN relaxation in a fixed cell, 5 runs (13 atoms, 540 k-points, spin-polarised): from 17 s (1 step) to 97 s (4 steps) on 16 vCPUs, summing to 5.1 min."]}}